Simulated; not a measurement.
{"formula": "PuNi2Si2", "space_group": "I4/mmm", "property": "plasma frequency and Fermi velocity", "method": {"name": "r²SCAN", "program": "The DFT code and BoltzTraP2 26.3.1", "known_error": "In our tests on 28 metals, its plasma frequencies missed the measured ones by 13% in the median and were mostly too high, most of all in the magnets Fe and FeSn, at 1.7 and 2.6 times the measured."}, "notes": ["BoltzTraP2 interpolated the bands from 638 irreducible k-points. The sums over the Fermi surface are at 300 K, without spin–orbit coupling. The plasma frequency is Drude's, unscreened. All electrons are taken to have one mean free path λ, which isn't calculated. Correlations that make electrons heavier are left out.", "In reality an actinide's 5f bands are much changed by spin–orbit coupling and by correlation, which are left out, so these figures are only a rough guide wherever those bands reach the Fermi level.", "These are the figures of the magnetic order that is given, and can change much with that order.", "The remaining notes are on the crystal's structure and ground state.", "A partly filled 5f shell has several states in r²SCAN, and a calculation can end in one that is up to 0.1 eV per atom above the lowest, with another gap and another ranking of the magnetic orders. In our tests, r²SCAN's volumes for metals with moments on plutonium ran from 6% too small to 10% too large.", "The ground state's moments on plutonium are the spins alone, without the orbital moments that spin–orbit coupling brings. The real moments on plutonium, and their order, may be quite different, and in many such metals they vanish.", "DFT can miss strong correlation in the 5f bands of plutonium, so the real states at the Fermi level may be quite different.", "r²SCAN can give a metal moments that are too large, or that the real one lacks, and can choose the wrong order."], "caution": "The crystal's structure or ground state is in some doubt; see the notes after the results.", "structure": {"cell": {"a": 3.946, "c": 9.631}, "sites": [["Pu", "2a", 0, 0, 0], ["Ni", "4d", 0, 0.5, 0.25], ["Si", "4e", 0, 0, 0.3719]], "relaxed_in": "r²SCAN", "starting_structure": "a calculated one from the Materials Project"}, "values": {"plasma_frequency_eV": 3.67, "rms_fermi_velocity_1e5_m_per_s": 2.78, "resistivity_times_mean_free_path_1e-16_ohm_m2": 11.2, "lowest_plasma_frequency_eV": 2.96, "highest_plasma_frequency_eV": 3.98, "resistivity_times_mean_free_path_along_best_axis_1e-16_ohm_m2": 9.72, "resistivity_times_mean_free_path_along_worst_axis_1e-16_ohm_m2": 15.8}, "ground_state": {"method": "r²SCAN", "program": "dft", "energy_above_hull_meV_per_atom": 0, "magnetic_order": "antiferromagnetic"}, "notes_on_the_results": {"notes": ["The plasma frequency is 3.98 eV in the ab plane and 2.96 along c, with a root mean square of 3.67.", "The resistivity times λ is 9.72 × 10⁻¹⁶ Ω m² in the ab plane and 15.8 along c, with a harmonic mean of 11.2.", "The remaining notes are on the crystal's structure and ground state.", "Learned potentials relaxed some other structures of this formula and put them higher, and DFT didn't calculate them, so one may still be lower."]}, "run_times": {"this_property": ["r²SCAN single point with band energies, 6 runs (10 atoms, 588 k-points, spin-polarised): from 42 s (bands at 320 k-points) to 52 s (bands at 319 k-points) on 16 vCPUs (AMD EPYC), summing to 4.6 min.", "BoltzTraP2, band interpolation and Boltzmann transport, 3 runs (10 atoms, 18 bands): from 6 s (108 irreducible k-points) to 8 s (638 irreducible k-points) on 4 vCPUs (Intel Xeon), summing to 20 s.", "Together these used 75 vCPU-minutes."]}}